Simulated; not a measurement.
{"formula": "Ba2NpSe2S2", "space_group": "I4/mmm", "property": "band gap", "method": {"name": "HSE06, without phonons or spin–orbit coupling", "program": "dft", "known_error": "We have no test on such magnets, and in our tests on four magnetic dioxides of actinides HSE06 missed the measured gap by 0.3 eV on average."}, "notes": ["Whether the gap is direct is judged in the zone of the magnetic cell, which is twice as large as the crystal's primitive cell and folds its bands.", "Spin–orbit coupling, which is left out, splits a partly filled f shell, and may change this gap markedly.", "The remaining notes are on the crystal's structure and ground state.", "A partly filled 5f shell has several states in r²SCAN, and a calculation can end in one that is up to 0.1 eV per atom above the lowest, with another gap and another ranking of the magnetic orders.", "The ground state's moments on neptunium are the spins alone, without the orbital moments that spin–orbit coupling brings. The real moments on neptunium, and their order, may be quite different, or they may vanish.", "r²SCAN puts the filled 5f levels of neptunium too high and the empty ones too low, so the real gap may be much wider than r²SCAN's.", "r²SCAN+rVV10 can choose the wrong magnetic order, or give one to a crystal that really has none."], "caution": "The crystal's structure or ground state is in some doubt; see the notes after the results.", "structure": {"cell": {"a": 5.179, "c": 16.5}, "sites": [["Ba", "4e", 0, 0, 0.3617], ["Np", "2a", 0, 0, 0], ["Se", "4e", 0, 0, 0.1692], ["S", "4c", 0, 0.5, 0]], "relaxed_in": "r²SCAN+rVV10", "starting_structure": "a calculated one from the Alexandria database"}, "values": {"band_gap_eV": 2.26, "gap_type": "indirect, but nearly direct", "least_direct_gap_eV": 2.27, "band_gap_with_spin_orbit_eV": null}, "ground_state": {"method": "r²SCAN+rVV10", "program": "dft", "energy_above_hull_meV_per_atom": 22, "band_gap_eV": 1.12, "band_gap_with_spin_orbit_eV": 0.97, "magnetic_order": "antiferromagnetic", "kind_of_order_is_decided_in_this_method": false}, "notes_on_the_results": {"notes": ["HSE06 with spin–orbit coupling isn't set up here for magnets. The change that the coupling makes in r²SCAN+rVV10 would leave a gap of 2.11 eV, but what it does to this partly filled shell there needn't hold in HSE06.", "The remaining notes are on the crystal's structure and ground state.", "The magnetic order is undecided, since the states that were compared may fill their orbitals differently."]}, "run_times": {"this_property": ["HSE06 single point with band energies, 2 runs (14 atoms, 16 k-points, bands at 5 k-points, spin-polarised): 7.3 to 9.8 min each on 16 vCPUs (Intel Xeon).", "PBEsol+U single point, 3 runs (14 atoms, 9 k-points, spin-polarised): 16 to 90 s each on 4 vCPUs (Intel Xeon), summing to 2.4 min.", "PBEsol+U search for the lowest filling of the orbitals (14 atoms, 9 k-points, spin-polarised, light settings): 2.2 min on 4 vCPUs (Intel Xeon).", "Together these used 4.9 vCPU-hours."]}}